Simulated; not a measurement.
{"formula": "GdTeI", "space_group": "Pmmn", "property": "electric field gradients and quadrupole couplings", "method": {"name": "r²SCAN+rVV10", "program": "dft", "known_error": "In our tests on 74 crystals, none a known magnet or with a U, 83 quadrupole couplings lay typically 10% from the measured ones, but small ones can be far off, and in four salts with nearly degenerate d orbitals Fe's Mössbauer splittings were mostly 1.6 to 3 times too large."}, "notes": ["The gradients are for atoms at rest. Vzz is the tensor's principal value of largest size. A coupling is the size of eQVzz/h, for the isotope's tabulated quadrupole moment Q (Stone, IAEA, INDC(NDS)-0833, 2021).", "Spin–orbit coupling is left out, which can move the gradients at and beside Gd, Te and I. In our tests it moved some heavy elements' by next to nothing, and Bi's in Bi₂Se₃ by over half.", "The gradient at Gd is less sure than the known error says: in our tests on three metals, Gd's was 0.4 to 1.6 times the measured one.", "The gradients are those of the magnetic state, whose order, uneven filling of the orbitals or slight distortion can give a site a gradient or an asymmetry that the structure's symmetry forbids. Where it makes a site's atoms differ, the largest is given. An NQR line leaves out the hyperfine field of that order, which would split it.", "The remaining notes are on the crystal's structure and ground state.", "The gap in r²SCAN+rVV10 is typically 20 to 30% too narrow, by our tests.", "With spin–orbit coupling a gap in r²SCAN+rVV10 is usually too narrow, so it needn't be nearer the real one than the gap without.", "r²SCAN+rVV10 can choose the wrong magnetic order, or give one to a crystal that really has none."], "caution": "The crystal's structure or ground state is in some doubt; see the notes after the results.", "values": {"sites": {"Gd": {"Vzz_1e21_V_per_m2": 3.1, "asymmetry": 0.12, "isotope": "155Gd", "quadrupole_coupling_size_MHz": 95.2, "highest_NQR_line_MHz": 47.7}, "Te": {"Vzz_1e21_V_per_m2": 3.49, "asymmetry": 0.06}, "I": {"Vzz_1e21_V_per_m2": -13.5, "asymmetry": 0.22, "Vzz_axis": "along b", "isotope": "127I", "quadrupole_coupling_size_MHz": 224, "highest_NQR_line_MHz": 66.5}}}, "structure": {"origin_choice": 2, "cell": {"a": 4.377, "b": 6.143, "c": 8.677}, "sites": [["Gd", "2a", 0.25, 0.25, 0.1372], ["Te", "2b", 0.25, 0.75, 0.1166], ["I", "2b", 0.25, 0.75, 0.6164]], "relaxed_in": "r²SCAN+rVV10", "starting_structure": "a calculated one, made by putting other elements into a structure from the Materials Project or the Crystallography Open Database and relaxing it with the learned potential PET-OMat"}, "ground_state": {"method": "r²SCAN+rVV10", "program": "dft", "energy_above_hull_meV_per_atom": 6, "magnetic_order": "antiferromagnetic"}, "notes_on_the_results": {"notes": ["By Löwdin's projections, I's p orbital along the axis of Vzz holds 1.84 electrons, and the two across it 1.73 each on average. These counts move charge from anions to cations, so they compare only between sites with like neighbours, and to about 0.03 electron. In our tests an imbalance of under 0.2 electron followed the gradient poorly.", "The remaining notes are on the crystal's structure and ground state.", "The crystal's relaxation moved far from the starting structure."]}, "run_times": {"this_property": ["r²SCAN+rVV10 single point with electric field gradients (12 atoms, 90 k-points, spin-polarised): 89 s on 16 vCPUs (AMD EPYC).", "r²SCAN+rVV10 single point (12 atoms, 90 k-points, spin-polarised): 76 s on 16 vCPUs (Intel Xeon).", "Together these used 44 vCPU-minutes."]}}